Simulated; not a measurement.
{"material": "amorphous Zn₅₀In₃₉Sn₁₁ oxide", "nominal_atomic_percent": {"In": 16.92, "O": 56.62, "Sn": 4.77, "Zn": 21.69}, "how_its_cells_were_made": "The learned potential PET-MAD-S 1.6 cooled 6 melts of about 98 atoms (starting temperature 2800 to 3500 K) at 61 to 77 K/ps, with its pressure corrected to DFT's, to 45% of their starting temperature, and then to 300 K in a few ps. VASP, in r²SCAN+rVV10 without spin, then relaxed each glass's atoms and volume at 0 K. Springs kept the hot anions from pairing. So fast a quench leaves more disorder than a real glass has, and the composition may really crystallise or unmix.", "cell": "Number 4 of 6. One cell's values scatter about the glass's.", "atoms_in_the_cell": {"In": 16, "O": 55, "Sn": 5, "Zn": 21}, "structure": {"method": "A learned potential's quench, last relaxed in r²SCAN+rVV10 by our DFT code.", "cubic_cell_side_angstrom": 10.847, "positions_angstrom": {"In": [[4.24, 5.13, 1.45], [1.42, 3.52, 0.55], [10.7, 6.83, 7.12], [7.6, 1.72, 5.38], [4.66, 0.94, 8.09], [0.63, 8.38, 4.4], [3.27, 8.82, 1.72], [9.27, 4.84, 0.49], [2.15, 8.71, 9.55], [9.55, 4.27, 5.38], [6.94, 3.95, 3.23], [7.39, 4.58, 8.14], [1.94, 3.56, 6.82], [0.52, 10.51, 1.9], [8.31, 9.36, 4.71], [6.17, 10.27, 2.19]], "O": [[3.72, 8.07, 10.72], [10.65, 0.15, 0.06], [2.01, 1.49, 1.0], [9.18, 6.75, 1.28], [0.54, 5.41, 0.24], [7.51, 0.97, 0.9], [8.43, 9.73, 8.88], [1.28, 8.75, 0.72], [8.52, 3.19, 6.86], [0.68, 7.33, 8.93], [8.96, 1.65, 9.15], [9.04, 4.35, 9.38], [5.54, 5.5, 3.2], [5.84, 6.17, 0.55], [5.06, 8.48, 2.71], [8.08, 5.46, 4.52], [4.26, 0.07, 1.75], [1.48, 6.72, 5.5], [9.86, 9.41, 2.97], [5.05, 2.96, 1.55], [5.98, 5.05, 6.77], [6.76, 0.0, 4.09], [9.79, 7.98, 5.6], [2.53, 10.77, 8.89], [0.41, 2.12, 6.78], [3.16, 4.55, 10.58], [4.2, 10.52, 6.44], [3.86, 2.75, 7.43], [1.99, 9.51, 3.21], [6.5, 0.99, 7.02], [5.97, 3.71, 9.44], [4.67, 7.15, 5.7], [8.69, 2.82, 3.96], [10.25, 3.03, 1.16], [8.95, 0.17, 5.93], [2.99, 6.53, 2.68], [0.29, 6.64, 3.13], [7.02, 9.05, 0.69], [3.05, 8.28, 7.67], [7.55, 3.83, 1.21], [0.46, 1.01, 3.6], [2.72, 5.18, 8.0], [0.35, 4.01, 4.19], [10.83, 4.71, 7.08], [7.7, 7.92, 3.29], [5.91, 2.74, 4.65], [8.57, 6.47, 7.78], [2.58, 3.83, 2.41], [5.91, 8.35, 8.62], [3.53, 1.46, 4.18], [0.97, 2.84, 9.37], [6.98, 8.42, 6.09], [3.04, 4.48, 5.27], [1.1, 10.08, 5.7], [5.67, 0.89, 9.89]], "Sn": [[7.73, 8.21, 7.9], [3.51, 1.88, 2.25], [6.41, 2.5, 0.12], [1.81, 5.31, 3.85], [10.12, 3.02, 8.28]], "Zn": [[8.68, 8.63, 1.6], [5.11, 0.66, 5.02], [9.33, 1.49, 0.25], [3.09, 6.56, 6.68], [1.67, 5.71, 9.53], [10.72, 0.77, 5.52], [10.43, 2.6, 3.02], [4.4, 7.08, 3.9], [4.14, 4.15, 8.92], [1.29, 0.93, 9.93], [4.9, 8.7, 6.89], [6.58, 6.44, 5.52], [5.5, 7.63, 10.29], [6.43, 7.07, 2.12], [4.8, 3.8, 5.84], [2.37, 10.0, 7.06], [9.18, 6.61, 3.38], [7.12, 10.43, 10.18], [8.22, 0.5, 7.82], [2.18, 0.2, 4.41], [0.38, 7.11, 1.18]]}}, "density": {"method": "The volume that VASP's r²SCAN+rVV10 gave after the learned potential's quench.", "known_error": "It was 4% from the measured density (root mean square) in 45 oxide glasses and dense films.", "g_per_cm3": 6.09}, "thermal_conductivity": {"method": "Calculated by the harmonic theory of Allen and Feldman, in r²SCAN+rVV10 without spin, by our plane-wave PAW DFT code. That relaxed the cell's atoms again at its volume, to 0.003 eV/Å, and found its force constants by perturbation theory, at 500 eV and Γ. They were interpolated to 4×4×4 wavevectors, with the long-ranged forces of the Born charges. A mode's diffusivity sums its couplings to the others by the heat flux, and we gave that sum's delta function a Gaussian's standard deviation of 0.98 meV, which is four spacings of the lower half of the modes. The modes have Bose–Einstein statistics, and the structure is frozen at every temperature. Anharmonicity, the long free paths of sound waves, any electrons' heat and a film's interfaces are left out.", "known_error": "It usually reads low, and it failed its check on films. For about 55 bulk oxide glasses at room temperature, it gave a median 0.8 of the measured value, and 0.65 to 1.1 for eight in ten. About a quarter of those were measured as diffusivities, which we multiplied by our own heat capacities. For 19 oxide and nitride films the median was 0.8 too, but that range was 0.5 to 1.6, and it predicted the changes between one laboratory's films no better than assuming none. In–Zn and In–Ga–Zn oxides read 0.45 to 0.75, and no oxide of Hf or Zr could be checked. Other temperatures are nearly unchecked, and the cold values can be much lower still, as Si₃N₄'s was at 100 K.", "cautions": ["Some of these results are doubtful; see the notes after them."], "at_300_k_w_per_m_k": 0.718, "along_x_y_and_z_at_300_k_w_per_m_k": [0.732, 0.678, 0.744], "by_temperature_w_per_m_k": {"100 K": 0.427, "150 K": 0.547, "200 K": 0.627, "250 K": 0.681, "300 K": 0.718, "400 K": 0.763, "500 K": 0.787, "600 K": 0.801}, "notes_on_the_results": {"cautions": ["In this cell, the Bragg reflections are near or over our limit for a glass, so there may be some crystalline order."]}}, "dielectric_response": {"method": "Perturbation theory in r²SCAN+rVV10 by our DFT code, on a shifted 2×2×2 mesh, with the ions' part from the harmonic modes at Γ. One soft mode can dominate that part in a cell.", "known_error": "These weren't themselves checked against measurements. In 356 oxide cells both constants were a median 2% above those of a method in VASP, whose static constant erred by about 25% against measured oxides. That one was 1.6 to 1.8 times too high for five of nine films with much La or Zr, and only 0.4 to 0.6 of the four highest measured constants, those of Nb₂O₅, SrTa₂O₆, LaLuO₃ and a bismuth borate.", "electronic_dielectric_constant": 4.37, "static_dielectric_constant": 14.0, "mean_born_charges_e": {"In": 3.18, "O": -2.07, "Sn": 3.81, "Zn": 2.1}}, "run_times": ["r²SCAN+rVV10 relaxation, perturbation theory with a field and Allen–Feldman sums in our DFT code (97 atoms): 688 s on 16 vCPUs (AMD EPYC)."]}